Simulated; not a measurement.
{"formula": "SrCl2", "space_group": "Fm-3m", "property": "the optical frequencies, with the atoms that move in each", "method": {"name": "lattice dynamics at Γ, starting from the crystal as relaxed in revPBE", "program": "our DFT code", "run_in": "revPBE", "as_run": ["Our DFT code calculated the vibrations at Γ by perturbation theory in revPBE, for the relaxed crystal."], "in_general": "The harmonic frequencies at the zone centre of the primitive cell are calculated in the ground state's own method and magnetic order, for a metal or an insulator. They leave out the longitudinal shift, anharmonicity and the rest of the zone, so they can't show that a crystal is stable. Against 15 or more crystals' measurements, r²SCAN's and HSE06's highest frequency was typically 2 or 3% off, more if soft. Our DFT code gives the force constants, or VASP the forces on displaced atoms, from which our own scripts take them. The scripts impose the crystal's symmetry and the acoustic sum rule, and find the modes."}, "notes": ["Our DFT code calculated the vibrations at Γ by perturbation theory in revPBE, for the relaxed crystal."], "values": {"lowest_optical_vibration_at_Γ_in_cm⁻¹": 111, "highest_vibration_at_Γ_without_the_longitudinal_shift_in_cm⁻¹": 161}, "structure": {"cell": {"a": 7.147}, "sites": [["Sr", "4a", 0, 0, 0], ["Cl", "8c", 0.25, 0.25, 0.25]], "relaxed_in": "revPBE", "starting_structure": "a measured one from the Crystallography Open Database"}, "notes_on_the_results": {"notes": ["Optical vibrations at Γ in cm⁻¹, each with the element that has the largest share of its kinetic energy: 111 (×3, 55% Cl), 161 (×3, 100% Cl). In a polar crystal these are the transverse frequencies.", "Each element's frequency in cm⁻¹, if one of its atoms moved in every primitive cell, all in step, with the other atoms held, as a root mean square over sites and directions: Sr 74 and Cl 128. The root mean square of all the frequencies at Γ, with the three acoustic ones as zero, is 113 cm⁻¹."]}, "run_times": {"this_calculation": ["Our DFT code, revPBE DFPT Γ-point phonons with their ground state (3 atoms, 5×5×5 k-mesh): 6 s on 4 vCPUs (Intel Xeon)."]}}